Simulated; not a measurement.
{"formula": "Sr2InGaTe5", "space_group": "Cmc2_1", "property": "refractive index and optical absorption", "method": {"name": "r²SCAN+rVV10 by independent particles, moved to HSE06's gap, without excitons, local fields, phonons or spin–orbit coupling", "program": "dft", "known_error": "In our tests on 54 crystals with direct gaps over 1.2 eV, it missed the refractive index measured below the gap by 3% on average, while Abbe numbers were about a quarter too high, and absorption near the edge was often only half the measured."}, "notes": ["If p, d or f levels of Te form a band edge, spin–orbit coupling mixes them, which can brighten a weak or forbidden transition, though not one that parity forbids, and can shrink the spread between polarisations.", "The onsets share the error of HSE06's gap. In our tests on 150 semiconductors to which it gave 1 to 4 eV, HSE06 missed the measured gap by 0.3 eV on average, and was up to about 1 eV too narrow in ionic ones.", "Coordinates of k are in the reciprocal axes of the conventional cell.", "The remaining notes are on the crystal's structure and ground state.", "Without spin–orbit coupling, a narrow gap in r²SCAN+rVV10 of a compound of Sb, Te, Hg or Tl can be too wide as well as too narrow.", "With spin–orbit coupling a gap in r²SCAN+rVV10 is usually too narrow, so it needn't be nearer the real one than the gap without."], "caution": "Some of these results are doubtful; see the notes after them.", "values": {"refractive_index_at_long_wavelengths": 2.99, "electronic_permittivity": 8.91, "refractive_index_at_589_nm": 3.33, "refractive_index_at_589_nm_by_polarisation": {"along a": 3.54, "along b": 3.24, "along c": 3.24}, "birefringence_at_long_wavelengths": 0.267, "birefringence_at_589_nm": 0.304, "abbe_number": null, "onset_of_direct_absorption_at_1_per_μm_eV": 1.3, "onset_above_band_gap_eV": 0.21, "onset_of_direct_absorption_at_10_per_μm_eV": 1.94, "direct_absorption_at_589_nm_per_μm": 14, "efficiency_of_an_ideal_solar_cell_0.5_μm_thick_by_direct_absorption_percent": 25.7}, "structure": {"cell": {"a": 4.295, "b": 20.667, "c": 13.252}, "sites": [["Sr", "4a", 0, 0.1128, 0], ["Sr", "4a", 0, 0.1174, 0.3803], ["In", "4a", 0, 0.2274, 0.6544], ["Ga", "4a", 0, 0.4349, 0.2303], ["Te", "4a", 0, 0.0425, 0.619], ["Te", "4a", 0, 0.2804, 1.0028], ["Te", "4a", 0, 0.3143, 0.3009], ["Te", "4a", 0, 0.3613, 0.6874], ["Te", "4a", 0, 0.4949, 0.4015]], "relaxed_in": "r²SCAN+rVV10", "starting_structure": "a calculated one from the Alexandria database"}, "ground_state": {"method": "r²SCAN+rVV10", "program": "dft", "energy_above_hull_meV_per_atom": 38, "magnetic_order": "none"}, "notes_on_the_results": {"notes": ["Every transition is moved up by 0.34 eV, which makes the least direct gap 1.22 eV, as in HSE06. The band gap in HSE06 is 1.09 eV, and without phonons nothing is absorbed between the two.", "The transition across r²SCAN+rVV10's least direct gap, at the zone-boundary point k = (0, 1, 0), is weak: its Kane energy 2|p|²/m is 0.30 eV, as a mean over polarisations (0.90 along a, 0.00 along b and 0.00 along c). The first transition at that point whose mean Kane energy is 1 eV or more lies 1.49 eV higher.", "Some polarisation reaches 1 per μm at 1.25 eV, and at 1.53 eV all of them do, a spread of 0.28 eV. By axis, it is first reached at 1.25 eV along a, 1.53 eV along b and 1.29 eV along c.", "Up to 8 eV, the mean ε₂, smoothed by 0.1 eV, has peaks of 8.9 at 3.5 eV and 13 at 4.8 eV.", "Light of 589 nm lies above the direct gap, so the index there is the real part of a complex one, which we haven't tested and which can change fast with the wavelength. The mean index doesn't rise from 656 nm to 486, where it is 3.50 and 3.28, so it has no Abbe number.", "Sunlight (AM1.5G) offers 44.3 mA/cm² above the band gap of 1.09 eV, of which a film 500 nm thick on a mirror, with no reflection at its front, absorbs 35.1 by direct transitions. With only the radiative loss of a perfect absorber with that gap, a film's efficiency would be 25.7%.", "Spin–orbit coupling, which is left out, narrows the least direct gap by 0.17 eV, and may move the onsets by as much."]}, "run_times": {"this_property": ["HSE06 single point with band energies (18 atoms, 24 k-points, bands at 6 k-points): 52 s on 32 vCPUs (AMD EPYC).", "r²SCAN+rVV10 single point with independent-particle optics (18 atoms, 81 k-points, 248 bands, k·p interpolation between the k-points): 84 s on 16 vCPUs (AMD EPYC).", "r²SCAN+rVV10 single point with independent-particle optics (18 atoms, 81 k-points, 1 k-point for the optics, 50 empty bands): 50 s on 16 vCPUs (AMD EPYC).", "Together these used 63 vCPU-minutes."]}}